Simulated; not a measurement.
{"formula": "Mg2ZrN2", "space_group": "P-3m1", "property": "Bader charges", "method": {"name": "r²SCAN+rVV10, with Bader's analysis of the density", "program": "our DFT code", "known_error": "In our tests on over 100 crystals, our DFT code's and VASP's mean charges of an element differed by 0.01 e in the median, and by about 0.3 e at most, in perchlorates, where our DFT code's match a calculation with all the electrons."}, "notes": ["A Bader charge is not an oxidation state: in a salt it's usually smaller, and in an alloy it also counts how the atoms share the space.", "Our own script averages the atoms' charges, and gives any maximum of the density on a bond between two like atoms of a non-metal or metalloid to those atoms.", "Electrons between the atoms, as in an electride, count as an atom's unless the density has a maximum there."], "structure": {"cell": {"a": 3.19, "c": 7.717}, "sites": [["Mg", "2d", "1/3", "2/3", 0.3278], ["Zr", "1a", 0, 0, 0], ["N", "2d", "1/3", "2/3", 0.8348]], "relaxed_in": "r²SCAN+rVV10", "starting_structure": "a calculated one from the Alexandria database"}, "values": {"mean_charges_e": {"Mg": 1.03, "Zr": 2.21, "N": -2.14}, "mean_basin_volumes_Å3": {"Mg": 12.5, "Zr": 10.7, "N": 16.2}}, "ground_state": {"method": "r²SCAN+rVV10", "program": "our DFT code", "energy_above_hull_meV_per_atom": 97, "magnetic_order": "none"}, "run_times": {"this_property": ["Our DFT code, r²SCAN+rVV10 single point with Bader charges (5 atoms, 1,701 k-points): 12 s on 4 vCPUs (AMD EPYC)."]}}